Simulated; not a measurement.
{"formula": "Ca2ZnMnO5", "space_group": "Cmc2_1", "property": "refractive index and optical absorption", "method": {"name": "r²SCAN+U by independent particles, moved to HSE06's gap, without excitons, local fields, phonons or spin–orbit coupling", "program": "dft", "known_error": "We have no test on magnets, and in our tests on 54 other crystals with direct gaps over 1.2 eV, it missed the refractive index measured below the gap by 3% on average."}, "notes": ["In a magnet one shift for all transitions is crude, and those within an ion's own shell, which colour many such crystals, are missing.", "The onsets share the error of HSE06's gap. In our tests on 44 magnetic insulators of 3d metals, HSE06 missed the measured gap, mostly an edge of absorption, by 0.7 eV on average, and was usually too wide.", "Coordinates of k are in the reciprocal axes of the conventional cell.", "The remaining notes are on the crystal's structure and ground state.", "In our tests on oxides, the gap in r²SCAN with a U missed measured ones by 0.5 eV on average, and was about as often too wide as too narrow.", "r²SCAN+U can choose the wrong magnetic order, or give one to a crystal that really has none."], "caution": "The crystal's structure or ground state is in some doubt; see the notes after the results.", "structure": {"cell": {"a": 3.092, "b": 13.151, "c": 10.286}, "sites": [["Ca", "4a", 0, 0.0853, 0], ["Ca", "4a", 0, 0.1344, 0.3587], ["Zn", "4a", 0, 0.4496, 0.2125], ["Mn", "4a", 0, 0.2263, 0.6311], ["O", "4a", 0, 0.0797, 0.6037], ["O", "4a", 0, 0.2637, 0.0067], ["O", "4a", 0, 0.2905, 0.2472], ["O", "4a", 0, 0.366, 0.6622], ["O", "4a", 0, 0.4978, 0.8813]], "relaxed_in": "r²SCAN+U (U = 1.7 eV on Mn)", "starting_structure": "a calculated one from the Alexandria database"}, "values": {"refractive_index_at_long_wavelengths": 2.14, "electronic_permittivity": 4.58, "refractive_index_at_589_nm": 2.25, "refractive_index_at_589_nm_by_polarisation": {"along a": 2.35, "along b": 2.27, "along c": 2.12}, "birefringence_at_long_wavelengths": 0.175, "birefringence_at_589_nm": 0.226, "abbe_number": null, "onset_of_direct_absorption_at_1_per_μm_eV": 3.1, "onset_above_band_gap_eV": 0.77, "onset_of_direct_absorption_at_10_per_μm_eV": 3.55, "direct_absorption_at_589_nm_per_μm": 0, "efficiency_of_an_ideal_solar_cell_0.5_μm_thick_by_direct_absorption_percent": 3.7}, "ground_state": {"method": "r²SCAN+U", "program": "dft", "energy_above_hull_meV_per_atom": 85, "magnetic_order": "ferromagnetic", "kind_of_order_is_decided_in_this_method": false}, "notes_on_the_results": {"notes": ["Every transition is moved up by 1.21 eV, which makes the least direct gap 2.71 eV, as in HSE06. The band gap in HSE06 is 2.33 eV, and without phonons nothing is absorbed between the two.", "The transition across r²SCAN+U's least direct gap, at a point near k = (0.3, 1, 0), is weak: its Kane energy 2|p|²/m is 0.03 eV, as a mean over polarisations (0.10 along a, 0.00 along b and 0.00 along c). No transition at that point up to 3.0 eV higher has a mean Kane energy of 1 eV.", "Direct absorption that is under 1 per μm, but can still matter in a thick piece, begins at the least direct gap of 2.71 eV.", "Some polarisation reaches 1 per μm at 3.06 eV, and at 3.28 eV all of them do, a spread of 0.23 eV. By axis, it is first reached at 3.06 eV along a, 3.28 eV along b and 3.13 eV along c.", "Up to 10 eV, the mean ε₂, smoothed by 0.1 eV, has peaks of 3.9 at 4.3 eV, 3.7 at 5.2 eV, 4.3 at 6.2 eV and 3.4 at 7.9 eV.", "The mean index rises by 0.1009 from 656 to 486 nm, for an Abbe number of 12.4, which doesn't count, since the crystal absorbs at or near those wavelengths.", "Sunlight (AM1.5G) offers 8.5 mA/cm² above the band gap of 2.33 eV, of which a film 500 nm thick on a mirror, with no reflection at its front, absorbs 2.0 by direct transitions. With only the radiative loss of a perfect absorber with that gap, a film's efficiency would be 3.7%. With so indirect a gap a real film also absorbs with a phonon's help, as silicon does, and could be far more efficient.", "The remaining notes are on the crystal's structure and ground state.", "The magnetic order is undecided, since the lowest states are too close to rank with confidence.", "The gap depends on the order: in r²SCAN+U and on the same k-points, another state, with opposed spins and no net moment, has a gap that is 0.06 eV wider."]}, "run_times": {"this_property": ["HSE06 single point with band energies (18 atoms, 40 k-points, bands at 5 k-points, spin-polarised): 69 s on 16 vCPUs (AMD EPYC).", "r²SCAN+U single point with independent-particle optics (18 atoms, 192 k-points, 159 bands, k·p interpolation between the k-points, spin-polarised): 90 s on 16 vCPUs (AMD EPYC).", "r²SCAN+U single point with independent-particle optics (18 atoms, 192 k-points, 1 k-point for the optics, 55 empty bands, spin-polarised): 62 s on 16 vCPUs (AMD EPYC).", "Together these used 59 vCPU-minutes."]}}